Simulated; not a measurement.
{"property": "core-level binding energies and their shifts (XPS)", "surface": "bare TiN(100)", "species": "RuO4 (ruthenium tetroxide), adsorbed whole. 4 of its O are each bonded to 1 Ti of the surface; its Ru is bonded to 1 N of the surface.", "structure_from": "r²SCAN+rVV10 in our DFT code relaxed it, after a search with a learned potential. It's the lowest structure found in which the adsorbate stays whole, and its reactions, which may lead lower, weren't searched for. In that functional it lies at -8.75 eV from the clean slab and the free adsorbate.", "series": ["Core levels after adsorption of compounds of Ru on bare TiN(100), changing the ligands", "Core levels after adsorption of RuO4 on the bare (100) faces of cubic nitrides and carbides, changing the compound", "Core levels after adsorption of RuO4 on the metals, nitrides and oxides that meet in selective deposition, changing the surface"], "slab": "The slab was cut from the bulk crystal, with 4 atomic layers. The lowest 2 are held at the bulk's places. Here its cell has 52 Ti, 52 N, Ru and 4 O in all, on 1.16 nm², which makes 0.86 of the added species per nm².", "definition": "A binding energy is the energy that takes one electron out of that atom's core shell, with the other electrons relaxed and the nuclei held, as in the main line of an X-ray photoelectron spectrum (XPS). It counts from the Fermi level. For a shift from a gas, the clean face's work function is added. A shift is this line less the other, so that a positive one is a higher binding energy. Its initial-state part is the change in the depth of the shell's Kohn–Sham level without a hole, and its final-state part is the rest, which is negative where the hole is better screened. Satellites, multiplets and vibrations are left out.", "method": "Plane-wave PAW DFT in VASP 6.6.1, in r²SCAN, RPBE and PBEsol, all on that one structure, with a cutoff of 450 eV, real-space projectors, Gaussian smearing of 0.15 eV, a Γ-centred 3×3 mesh, and the Coulomb kernel cut off across the vacuum. The PAW files are Ti_sv, N_GW, Ru and O. Each energy is the difference of two self-consistent total energies, with and without the hole (ΔSCF). The hole is spherical and has no spin, and the rest of the core is frozen. The runs have no spin. The electron goes to the Fermi level. Our own classical correction, for a charge and its mirror image with the calculated dipole, takes out the repulsion of the hole's periodic images. Charges are Bader's, from critic2, and count the hole's own. They're only a rough guide to a shift, since a hole makes its atom's basin swell, and the border between two atoms of one element moves easily. So a species' gain of Bader electrons overstates what the hole draws from the slab, most of all where its atom is bonded to the surface. A bond here is a distance within about 0.4 Å of the sum of two covalent radii.", "scale": "The calculation gives only differences, so each functional is made to match one measured line of each element, which no shift depends on: Ru 3d5/2 at 280 eV from the Fermi level in ruthenium (as given by the X-Ray Data Booklet); O 1s at 539.9 eV in H2O gas (as given by Ozaki et al., 2016); Ti 2p3/2 at 453.8 eV from the Fermi level in titanium (as given by the X-Ray Data Booklet); N 1s at 405.52 eV in NH3 gas (as given by Jana and Herbert, 2023).", "known_errors": "Our lab check was on faces of metals, clean and with atoms or small molecules. r²SCAN missed 19 measured shifts of the substrate's own top atoms by 0.07 eV on average, or 20% of their mean size (RPBE by 0.06 eV and PBEsol by 0.06 eV), and by 0.1 at most, and had the right sign in 15 of the 15 of 0.2 eV or more. It missed 34 binding energies by 0.20 eV on average, or 0.05% (RPBE by 0.26 eV and PBEsol by 0.27 eV), and by 0.7 at most. In a change of those from one species or surface to another it missed by 0.29 eV, or 23% of the changes' mean size. That met our own marks. It had no case like this one, with such a species on this sort of substrate, so these values' errors may be larger. A transition metal's own line in a compound is less sure: r²SCAN missed 6 measured shifts of Ti, Cr, Fe and Co between gases by 0.45 eV on average, or 18% (HSE06 by 0.30 eV). The scale of Ru and Ti is set in a metallic crystal, and carries over to other materials less well. On such scales r²SCAN's binding energies of gases were off from measurements by -0.1 to +0.1 eV for Sn, -1.2 to -0.3 eV for Ti, -1.1 to -0.3 eV for Cr, +0.3 to +0.4 eV for Fe and +0.2 to +0.9 eV for Co (at most 0.3%), and no other element was tested. A distance between such a line and another element's has that error too, and shifts between like compounds should be surer. On the molecules by which we chose the PAW files, r²SCAN's shifts differed on average from those of all-electron PySCF, whose whole core relaxes, by 0.34 eV for Ru (5%; 3 molecules; 0.07 eV in the final-state part alone), 0.03 eV for O (2%; 8 molecules; 0.05 eV in the final-state part alone), 0.09 eV for Ti (3%; 3 molecules; 0.10 eV in the final-state part alone) and 0.04 eV for N (1%; 8 molecules; 0.02 eV in the final-state part alone). In tests on Al, Cu or Ru, a line moved by 0.02 eV on average and 0.07 at most with the holes twice as far apart, at the same coverage (6 holes, in PBEsol); by 0.01 eV on average and 0.02 at most with a finer k-mesh (6 holes, in PBEsol); by 0.04 eV on average and 0.14 at most with a cutoff of 600 eV and exact projectors (6 holes, in r²SCAN). At the top of a tall species the holes' distance moved one by 0.11 eV. No thicker slab of a metal was tested. No shift of a surface species from a free molecule was checked against measurements, and such a one also has the error of the face's vacuum level. The lines are for this coverage, and include the field of the species in the other cells. In three PBEsol tests outside metals, a quarter of the coverage moved a line by 0.14 to 0.37 eV, or 14 to 27% of the species' change to the vacuum level. A line also depends on its structure: bonds 0.02 Å shorter moved one molecule's Hf 4f by 0.22 eV.", "doubts_on_the_structure": ["It counts as whole, but has 4 Ru–O bonds stretched by over 18%, and so has gone part of the way to a reaction."], "substrate": {"about": "Its own lines are of a hole in a supercell of 128 atoms of the bulk crystal, at the slab's calculated lattice. The scales' crystals have lattices of their own, so even a pure metal's line can differ a little from the one that sets its scale.", "binding_energy_eV": {"Ti 2p3/2": {"r²SCAN": 454.73, "RPBE": 454.75, "PBEsol": 454.76}, "N 1s": {"r²SCAN": 397.22, "RPBE": 397.22, "PBEsol": 397.43}}, "clean_face's_work_function_eV": {"r²SCAN": 2.71, "RPBE": 2.63, "PBEsol": 2.91}, "work_function_with_the_species_in_r²SCAN_eV": 4.51}, "lines": [{"line": "Ru 3d5/2", "atom": "Ru1", "which_is": "Ru in RuO4, bonded to 4 O, and to N of the surface", "atoms_like_it_with_itself": 1, "bond_lengths_ang": {"O": [2.05, 2.05, 2.05, 2.05], "surface N": [1.98]}, "height_over_the_clean_face's_outermost_heavy_atom_ang": 1.9, "binding_energy_eV": {"r²SCAN": 280.48, "RPBE": 280.4, "PBEsol": 280.39}, "shifts": [{"from": "free RuO4's Ru bonded to 4 O", "eV": {"r²SCAN": -12.46, "RPBE": -11.85, "PBEsol": -11.55}, "initial-state_part_in_r²SCAN_eV": -8.33, "final-state_part_in_r²SCAN_eV": -4.13}], "in_r²SCAN": {"bader_charge_without_and_with_the_hole_e": [1.18, 0.84], "species'_gain_of_bader_electrons_with_the_hole": 1.1, "correction_for_the_hole's_images_already_included_eV": 0.0}}, {"line": "O 1s", "atom": "O2", "which_is": "O in RuO4, bonded to Ru, and to Ti of the surface", "atoms_like_it_with_itself": 4, "bond_lengths_ang": {"Ru": [2.05], "surface Ti": [1.73]}, "height_over_the_clean_face's_outermost_heavy_atom_ang": 2.0, "binding_energy_eV": {"r²SCAN": 529.32, "RPBE": 529.37, "PBEsol": 529.54}, "shifts": [{"from": "free RuO4's O bonded to Ru", "eV": {"r²SCAN": -7.29, "RPBE": -7.15, "PBEsol": -6.97}, "initial-state_part_in_r²SCAN_eV": -4.6, "final-state_part_in_r²SCAN_eV": -2.69}], "in_r²SCAN": {"bader_charge_without_and_with_the_hole_e": [-0.95, -0.66], "species'_gain_of_bader_electrons_with_the_hole": 0.8, "correction_for_the_hole's_images_already_included_eV": -0.01}}, {"line": "Ti 2p3/2", "atom": "Ti3", "which_is": "surface Ti bonded to 5 N, and to O of the species", "atoms_like_it_with_itself": 4, "bond_lengths_ang": {"N": [2.09, 2.17, 2.18, 2.21, 2.46], "species O": [1.73]}, "height_over_the_clean_face's_outermost_heavy_atom_ang": 0.3, "binding_energy_eV": {"r²SCAN": 455.26, "RPBE": 455.19, "PBEsol": 455.16}, "shifts": [{"from": "the substrate's own line", "eV": {"r²SCAN": 0.53, "RPBE": 0.43, "PBEsol": 0.4}, "initial-state_part_in_r²SCAN_eV": 0.05, "final-state_part_in_r²SCAN_eV": 0.48}], "in_r²SCAN": {"bader_charge_without_and_with_the_hole_e": [1.98, 1.64], "correction_for_the_hole's_images_already_included_eV": 0.0}}, {"line": "N 1s", "atom": "N4", "which_is": "surface N bonded to 5 Ti, and to Ru of the species", "atoms_like_it_with_itself": 1, "bond_lengths_ang": {"Ti": [1.98, 2.21, 2.21, 2.21, 2.21], "species Ru": [1.98]}, "height_over_the_clean_face's_outermost_heavy_atom_ang": -0.1, "binding_energy_eV": {"r²SCAN": 397.43, "RPBE": 397.47, "PBEsol": 397.69}, "shifts": [{"from": "the substrate's own line", "eV": {"r²SCAN": 0.21, "RPBE": 0.25, "PBEsol": 0.26}, "initial-state_part_in_r²SCAN_eV": 0.26, "final-state_part_in_r²SCAN_eV": -0.05}], "in_r²SCAN": {"bader_charge_without_and_with_the_hole_e": [-1.57, -1.37], "correction_for_the_hole's_images_already_included_eV": 0.0}}], "agreement_of_the_functionals": {"shifts_whose_sign_they_agree_on": 4, "shifts_whose_sign_they_disagree_on": 0, "their_mean_span": "0.35 eV, or 7% of the shifts' mean size"}, "clean_face's_top_atoms'_binding_energies_in_r²SCAN_eV": ["N bonded to 5 Ti, 0.0 Å deep: 396.83", "Ti bonded to 5 N, 0.2 Å deep: 454.80", "N bonded to 6 Ti, 2.2 Å deep: 397.44", "Ti bonded to 6 N, 2.2 Å deep: 454.55"], "structure": {"about": "In Å, with z along the outward normal. The atoms with lines are numbered, and the rest of the species and the slab's nearest atoms follow.", "cell_ang": [[10.77, 0.0, 0.0], [0.0, 10.77, 0.0], [0.0, 0.0, 19.0]], "atoms": ["Ru1 0.00 0.00 0.00", "O2 0.41 -2.01 0.12", "Ti3 2.13 0.42 -1.60", "N4 0.00 -0.01 -1.98", "O 2.00 0.40 0.13", "O -0.41 2.00 0.13", "O -2.00 -0.41 0.13", "Ti -2.13 -0.44 -1.60", "Ti -0.43 2.12 -1.60", "Ti 0.43 -2.14 -1.60", "Ti 0.00 -0.01 -3.96", "N 4.16 0.82 -1.95", "N 1.68 2.51 -1.98", "N 2.52 -1.69 -1.98", "N 2.07 0.40 -4.06", "N -2.07 -0.42 -4.06", "N -0.41 2.06 -4.06", "N 0.41 -2.08 -4.06", "Ti 3.74 2.91 -2.07", "Ti 4.56 -1.26 -2.07", "N -2.52 1.67 -1.98", "N -1.68 -2.53 -1.98", "N -4.16 -0.84 -1.95", "N -0.83 4.15 -1.95", "N 0.83 -4.17 -1.95", "Ti 4.11 0.81 -4.08", "Ti 1.63 2.43 -4.08", "Ti 2.44 -1.64 -4.08"]}, "run_times": ["the ground state of a slab in VASP, in PBEsol and then RPBE and then r²SCAN (109 atoms): 2,675 s on 16 vCPUs (Intel Xeon).", "a core hole of a slab in VASP, in PBEsol and then RPBE and then r²SCAN, 4 runs (109 atoms): 3,389 to 4,459 s each on 16 vCPUs (AMD EPYC)."]}